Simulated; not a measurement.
{"formula": "MgBeTe2", "space_group": "Pmn2_1", "property": "Bader charges", "method": {"name": "r²SCAN+rVV10, with Bader's analysis of the density", "program": "our DFT code", "known_error": "In our tests on over 100 crystals, our DFT code's and VASP's mean charges of an element differed by 0.01 e in the median, and by about 0.3 e at most, in perchlorates, where our DFT code's match a calculation with all the electrons."}, "notes": ["A Bader charge is not an oxidation state: in a salt it's usually smaller, and in an alloy it also counts how the atoms share the space.", "Our own script averages the atoms' charges, and gives any maximum of the density on a bond between two like atoms of a non-metal or metalloid to those atoms.", "The values leave out spin–orbit coupling.", "The remaining notes are on the crystal's structure and ground state.", "The gap in r²SCAN+rVV10 is typically 20 to 30% too narrow, by our tests.", "With spin–orbit coupling a gap in r²SCAN+rVV10 is usually too narrow, so it needn't be nearer the real one than the gap without."], "structure": {"cell": {"a": 4.21, "b": 8.663, "c": 6.021}, "sites": [["Mg", "2a", 0, 0.1397, 0], ["Be", "2a", 0, 0.6099, 0.0027], ["Te", "2a", 0, 0.3987, 0.2755], ["Te", "2a", 0, 0.8535, 0.2079]], "relaxed_in": "r²SCAN+rVV10", "starting_structure": "a calculated one from the Alexandria database"}, "values": {"mean_charges_e": {"Mg": 1.6, "Be": 1.55, "Te": -1.57}, "mean_basin_volumes_Å3": {"Mg": 7.4, "Be": 3.2, "Te": 49.6}}, "ground_state": {"method": "r²SCAN+rVV10", "program": "our DFT code", "energy_above_hull_meV_per_atom": 49, "magnetic_order": "none"}, "run_times": {"this_property": ["Our DFT code, r²SCAN+rVV10 single point with Bader charges (8 atoms, 180 k-points): 25 s on 4 vCPUs (AMD EPYC)."]}}